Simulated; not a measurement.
{"formula": "Y2ZnSe4", "space_group": "Fd-3m", "property": "Seebeck coefficient against doping and temperature", "of": {"carriers": "electrons"}, "method": {"name": "Boltzmann equation at a constant relaxation time, on HSE06's bands with spin–orbit coupling, as our own script fitted them to its levels and r²SCAN's", "program": "The DFT code and BoltzTraP2 26.3.1", "known_error": "In our tests on 16 doped crystals with gaps under 1 eV in r²SCAN, it missed 66 measured coefficients by 20 μV/K in the median, and nine in ten by under 70."}, "notes": ["BoltzTraP2 interpolated the bands from 27 k-points that symmetry leaves distinct, and misses further points near the edges by about 1 meV.", "Each mass is that of one parabolic band with as many electrons and the same conductivity or Seebeck coefficient. Those are of the electrons alone, and count the undoped crystal's own among them.", "While one sign of carrier conducts, the coefficient depends on how the relaxation time changes with energy, and not on its length. The second set of values has scattering in proportion to the density of states, which in doped crystals missed measurements by more, nearly always falling short, and sometimes had the wrong sign.", "The highest power factor is sought among the dopings of 10¹⁷ to 10²¹ per cm³ that give the coefficient the carriers' own sign, and leave the Fermi level within 0.5 eV of the gap.", "Doping only moves the Fermi level in the static crystal's bands, which is crude at 10²¹ per cm³. Phonon drag and polarons are left out, and whether the crystal can be so doped or so heated isn't calculated.", "The remaining notes are on the crystal's structure and ground state.", "A real form can lie above another if it is made at high pressure or temperature. DFT can also misrank two forms, as r²SCAN puts rutile above anatase, and hcp Co above bcc."], "caution": "Some of these results are doubtful; see the notes after them.", "structure": {"origin_choice": 2, "cell": {"a": 11.412}, "sites": [["Y", "16c", 0, 0, 0], ["Zn", "8b", 0.375, 0.375, 0.375], ["Se", "32e", 0.2492, 0.2492, 0.2492]], "relaxed_in": "r²SCAN+rVV10", "starting_structure": "a calculated one from the Materials Project"}, "values": {"net_doping_per_cm3": [1e+18, 1e+19, 1e+20, 1e+21], "seebeck_coefficient_microvolt_per_K": {"300 K": [-297, -125, -35, null], "600 K": [-390, -202, -68, null], "900 K": [-438, -255, -100, null]}, "seebeck_coefficient_with_scattering_by_density_of_states_microvolt_per_K": {"300 K": [-245, -84, -14, null], "600 K": [-333, -150, -31, null], "900 K": [-384, -196, -50, null]}, "conductivity_over_relaxation_time_1e18_per_ohm_m_s": {"300 K": [0.12, 1.2, 9.3, null], "600 K": [0.11, 1.1, 9.1, null], "900 K": [0.11, 1.0, 8.8, null]}, "undoped_seebeck_coefficient_microvolt_per_K": {"600 K": -391, "900 K": -269}, "undoped_seebeck_coefficient_with_scattering_by_density_of_states_microvolt_per_K": {"600 K": -754, "900 K": -516}, "undoped_conductivity_over_relaxation_time_1e18_per_ohm_m_s": {"600 K": 0.00057, "900 K": 0.019}, "undoped_carriers_of_each_sign_per_cm3": {"600 K": 3700000000000000.0, "900 K": 1.4e+17}, "fermi_level_above_the_conduction_band_bottom_eV": {"300 K": [-0.02, 0.07, 0.31, null], "600 K": [-0.1, 0.04, 0.3, null], "900 K": [-0.21, -0.02, 0.28, null]}, "conductivity_mass_in_electron_masses": {"300 K": [0.23, 0.24, 0.3, null], "600 K": [0.25, 0.25, 0.31, null], "900 K": [0.27, 0.27, 0.32, null]}, "seebeck_mass_in_electron_masses": {"300 K": [0.21, 0.22, 0.25, null], "600 K": [0.22, 0.23, 0.25, null], "900 K": [0.23, 0.24, 0.26, null]}, "highest_power_factor_over_relaxation_time_1e10_W_per_m_K2_s": {"300 K": 1.8, "600 K": 5.1, "900 K": 9.1}, "doping_at_that_power_factor_per_cm3": {"300 K": 9e+18, "600 K": 3e+19, "900 K": 5e+19}, "seebeck_coefficient_at_that_power_factor_microvolt_per_K": {"300 K": -134, "600 K": -133, "900 K": -134}, "gap_of_these_bands_eV": 0.91}, "ground_state": {"method": "r²SCAN+rVV10", "program": "dft", "energy_above_hull_meV_per_atom": 47, "magnetic_order": "none"}, "notes_on_the_results": {"notes": ["The bands are r²SCAN's, corrected by a fit to HSE06's own levels at 29 k-points. Near the edges the fit misses a point that is left out of it by about 1 meV, on average.", "The bands have a gap of 0.91 eV, against a gap of 0.51 eV in r²SCAN with spin–orbit coupling. HSE06 was made self-consistent on a thin k-mesh, which can widen a narrow gap by about 0.05 eV.", "Within 0.3 eV of their bottom, the conduction bands have minima at Γ (one valley).", "The undoped values hang on the gap, and the coefficient above all on the assumption that electrons and holes have the same relaxation time. At 600 K they hold only for a perfect crystal, since a real one's defects can outnumber so few carriers. At 300 K the gap is too wide for the sums to give them.", "A null Seebeck coefficient at one doping is where the Fermi level would lie over 0.5 eV beyond the gap, which wasn't calculated.", "The remaining notes are on the crystal's structure and ground state.", "Another structure of this formula, one built by analogy with a form of Y₂ZnS₄, in space group Pnma, lies 24 meV per atom below the crystal.", "At its size, the gap in r²SCAN+rVV10 is typically 20 to 40% too narrow, by our tests, and can be under half the real one."]}, "run_times": {"this_property": ["r²SCAN single point, 2 runs (14 atoms): 7 s (3×3×3 k-mesh) and 12 s (5×5×5 k-mesh) on 4 vCPUs (AMD EPYC).", "r²SCAN single point with band energies, 2 runs (14 atoms, 4×4×4 k-mesh): 11 s (bands at 2 k-points) and 21 s (bands at 32 k-points) on 4 vCPUs (AMD EPYC).", "r²SCAN+SOC single point with band energies, 4 runs (14 atoms, 4×4×4 k-mesh): from 11 s (bands at 3 k-points) to 27 s (bands at 31 k-points) on 16 vCPUs (AMD EPYC), summing to 73 s.", "Gaussian-process model of a hybrid's correction to the bands, 3 runs: 1 to 2 s each on 4 vCPUs (AMD EPYC), summing to 4 s.", "HSE06+SOC single point with band energies, 3 runs (14 atoms, 2×2×2 k-mesh, light settings): from 67 s to 78 s (both of those: bands at 9 k-points) on 32 vCPUs (AMD EPYC), summing to 3.5 min.", "BoltzTraP2, band interpolation and Boltzmann transport (14 atoms, 6 bands, 27 irreducible k-points): 4 s on 4 vCPUs (AMD EPYC).", "BoltzTraP2, band interpolation and search for valleys (14 atoms, 6 bands, 27 irreducible k-points): 3 s on 4 vCPUs (AMD EPYC).", "Together these used 2.3 vCPU-hours."]}}